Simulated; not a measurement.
{"formula": "Fe2Se3", "space_group": "C2/m", "property": "magnetic ordering temperature, exchange couplings and magnons", "method": {"name": "r²SCAN linear response, with a classical Monte Carlo", "program": "The DFT code and UppASD 6.0.2"}, "notes": ["These values belong to the calculated collinear order, which may well not be the real one, and another order would have others.", "The spins are turned slightly, with all the electrons free to relax, and the energy is mapped on E = −Σ J e·e over pairs of unit vectors, so a positive J favours parallel spins.", "The response is on a k-mesh of 480 points, with 112 empty bands and a smearing of 0.1 eV.", "The Curie–Weiss temperature is much rougher than an ordering temperature, and can have the wrong sign where couplings compete.", "A coupling's neighbours are the number of such pairs that an atom of its first site has, on average.", "An element's sites are numbered as they come in the structure.", "The remaining notes are on the crystal's structure and ground state.", "Without a U, r²SCAN can turn an insulating sulfide or selenide with moments into a metal, as r²SCAN did GaV₄S₈ in our tests, though most such metals had no gap in HSE06 either.", "r²SCAN can give a metal moments that are too large, or that the real one lacks, and can choose the wrong order."], "structure": {"cell": {"a": 13.252, "b": 3.621, "c": 8.485, "beta": 104.14}, "sites": [["Fe", "4i", 0.144, 0, 0.3184], ["Fe", "4i", 0.3403, 0, 0.1646], ["Se", "4i", 0.1383, 0, 0.0286], ["Se", "4i", 0.2058, 0, 0.6395], ["Se", "4i", 0.4809, 0, 0.681]], "relaxed_in": "r²SCAN", "starting_structure": "a calculated one from the Open Quantum Materials Database"}, "values": {"curie_temperature_K": 462, "mean_field_temperature_K": 824, "curie_weiss_temperature_K": -1420, "model_keeps_the_order": true, "magnon_bandwidth_meV": 131, "mean_spins_with_what_they_induce_μB": {"Fe1": 3.9, "Fe2": 3.9}, "chief_couplings": [{"pair": "Fe1–Fe2", "distance_Å": 3.18, "neighbours": 1, "spins": "opposed", "J_meV": -25.5}, {"pair": "Fe1–Fe2", "distance_Å": 4.31, "neighbours": 2, "spins": "opposed", "J_meV": -62.9}, {"pair": "Fe1–Fe2", "distance_Å": 4.53, "neighbours": 2, "spins": "opposed", "J_meV": -40.2}, {"pair": "Fe1–Fe2", "distance_Å": 4.7, "neighbours": 2, "spins": "opposed", "J_meV": -13.8}, {"pair": "Fe1–Fe2", "distance_Å": 4.82, "neighbours": 2, "spins": "opposed", "J_meV": -11.8}, {"pair": "Fe1–Fe1", "distance_Å": 3.62, "neighbours": 2, "spins": "parallel", "J_meV": -14.1}, {"pair": "Fe1–Fe1", "distance_Å": 4.05, "neighbours": 2, "spins": "parallel", "J_meV": -12.5}, {"pair": "Fe2–Fe2", "distance_Å": 3.62, "neighbours": 2, "spins": "parallel", "J_meV": -5.5}, {"pair": "Fe2–Fe2", "distance_Å": 3.68, "neighbours": 2, "spins": "parallel", "J_meV": -5.5}, {"pair": "Fe2–Fe2", "distance_Å": 6.68, "neighbours": 2, "spins": "parallel", "J_meV": -7.3}]}, "ground_state": {"method": "r²SCAN", "program": "dft", "energy_above_hull_meV_per_atom": 97, "magnetic_order": "ferrimagnetic"}, "notes_on_the_results": {"notes": ["In this calculation it is a metal.", "All of one atom's couplings add up to: Fe1 +195, Fe2 +230 meV. In such a sum each counts as positive where it favours this order. The model fades them out between 7 and 14 Å, and each sum is of the faded ones, though the chief couplings are given whole. In the model, parallel spins lie 290 meV per spin above this order, with the structure held.", "In the model this order is stable against every small turn, so no spiral, canting or other order lies lower.", "The magnons are from linear spin-wave theory without anisotropy, and long waves travel at 32 km/s. The higher magnons would be broadened by the electrons' spin flips.", "The remaining notes are on the crystal's structure and ground state.", "Its opposed Fe moments are equal, as in an antiferromagnet, and it counts as ferrimagnetic only because no symmetry relates their sites."]}, "run_times": {"this_property": ["r²SCAN single point (10 atoms, 80 k-points, spin-polarised, light settings): 16 s on 4 vCPUs (AMD EPYC).", "r²SCAN single point with exchange couplings (10 atoms, 480 k-points, spin-polarised): 71 min on 16 vCPUs (AMD EPYC).", "UppASD, classical Heisenberg Monte Carlo temperature scan with the model's ground state and spin waves (4 spins and 486 couplings per cell, supercells of some thousands of spins): 16 s on 16 vCPUs (Intel Xeon).", "Together these used 19 vCPU-hours."]}}